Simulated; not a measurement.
{"pair": "S–Ba", "atomic_numbers": [16, 56], "series": ["Short-range repulsion between S and another atom", "Short-range repulsion between Ba and another atom"], "about": "The energy of two neutral atoms as they're pushed together, over that of the separate atoms in the same method. It sets how an ion scatters and slows in plasma etching, sputtering and implantation. Each value is that of the lowest electronic state found with the nuclei at rest. A real collision can be too fast to stay in that state, and can eject electrons, and in a solid the neighbours change the last few eV.", "method": "All-electron calculations in PySCF, spin-unrestricted, with scalar relativity (spin-free X2C), Gaussian nuclei, density fitting and no spin–orbit coupling. The basis is Dyall's uncontracted all-electron triple-zeta one, to which we added even-tempered diffuse functions, and d and f functions in its gaps. It has no counterpoise correction. Of the functionals, r²SCAN is the main one, and only ωB97M-V has a term for dispersion.", "search": "At each distance r²SCAN searched the spins and the numbers of filled σ, π, δ and φ orbitals, in the like double-zeta basis, with real orbitals and the symmetry C2v. It moved one electron at a time, tried the neighbouring distances' configurations and orbitals, and tried opposite spins on the two atoms. The other methods ranked up to twelve of its configurations within 2 eV of its lowest, in that basis. Its own lowest few and each of theirs were then run in the triple-zeta basis, where each method gives its lowest. They all start from r²SCAN's orbitals, so they can miss a state that it puts higher or lacks, as where Hartree–Fock would part the two spins further, or slide into another of the same symmetry. No solution's stability was tested, so one may be a saddle point, and too high. For each free atom, up to eight within 2 eV were run in every method. A d-block atom was also run from every high-spin filling of its s and d orbitals, and of their hybrids. Under about 100 eV, Hartree–Fock then made a like search of its own for the pair, and gives the lower of its two results. MP2 and CCSD(T) weren't run on that search's states.", "correlated_methods": "CCSD(T) is unrestricted MP2 in the triple-zeta basis, plus the difference between CCSD(T) and MP2 in the double-zeta one, without its highest empty orbitals. For the pair it's the lowest over the configurations that are lowest in r²SCAN, ωB97M-V or MP2. A run with an amplitude over 0.6 has broken down, and isn't counted, for the pair or for an atom. CCSD(T) also needs the same Hartree–Fock determinant in both bases. So under 100 eV it isn't given where a jump in the difference between their MP2 correlation energies suggests otherwise, as at about 0.2% of points. MP2 and CCSD(T) correlate the outer 26 of the 72 electrons, and are given only at distances where a gap still lies between those and the rest. In MP2 tests of four heavy pairs that freeze shallow shells, that raised the repulsion by up to 4% at 20 to 110 eV, and by up to 16% at a few eV.", "formulas": "ZBL, Kr–C and Molière aren't calculations of this pair. They're the general screened Coulomb formulas that simulators of sputtering and implantation use, with the last two on Firsov's screening length, as in SDTrimSP's manual (Mutzke et al., report IPP 2019-02).", "numerical_checks": "A sample of 89 pairs was searched again, about twice as widely. Atoms with open d shells are the hardest to search, and there is one such atom in 39 of those pairs, and two in 14. Of the sample's 1845 distances, the second search was over 0.05 eV lower at 5 (at worst by 0.08 eV, for Mg–La at 2.2 Å, or 4% of its energy of 2.11 eV), and the first at 4 (at worst by 0.12 eV, for Br–Zr at 2 Å, or 7.1% of its energy of -1.67 eV). At 24 test geometries of 12 pairs, a much finer grid, exact integrals on the same density, and dropping fewer nearly dependent functions each moved r²SCAN's repulsion by at most 0.004 eV, and at most 0.7%.", "lab_check": "This sort of pair hasn't been checked against measurements, which we have only for pairs of noble gases. Pairs of noble gases missed our check against 26 curves of 14 pairs, which were fitted to the scattering of fast beams between 1954 and 1974, and mostly come from one review (Leonas, Sov. Phys. Usp. 15, 266 (1973)). At the middles of those curves, from 0.4 to 78 eV, r²SCAN's closest approach is off by a mean 5.4% (the mark was 5%, the signed mean is +3.7% and the worst 13%), CCSD(T)'s by 5.4% and the ZBL formula's by 9.7%. In its changes between pairs, of a mean 0.61 Å, r²SCAN is off by 21% (the mark was a third), with the right sign in 219 of the 222 over 0.1 Å.", "free_atoms_in_r²SCAN": {"S": {"spin": 2, "highest_filled_level_eV": -6.39}, "Ba": {"spin": 0, "highest_filled_level_eV": -3.21}}, "energies_eV": [{"distance_Å": 0.25, "r²SCAN": 9224.2, "LDA": 9202.8, "PBE0": 9221.6, "ωB97M-V": 9226.8, "Hartree–Fock": 9243.3, "ZBL": 9361.5, "Kr–C": 9063.1, "Molière": 9087.2}, {"distance_Å": 0.3, "r²SCAN": 6112.6, "LDA": 6094.1, "PBE0": 6111.0, "ωB97M-V": 6115.5, "Hartree–Fock": 6131.5, "ZBL": 6069.6, "Kr–C": 5903.7, "Molière": 6135.4}, {"distance_Å": 0.35, "r²SCAN": 4116.6, "LDA": 4101.2, "PBE0": 4114.9, "ωB97M-V": 4118.6, "Hartree–Fock": 4132.3, "ZBL": 4107.7, "Kr–C": 4005.2, "Molière": 4334.7}, {"distance_Å": 0.4, "r²SCAN": 2883.6, "LDA": 2870.1, "PBE0": 2882.6, "ωB97M-V": 2885.8, "Hartree–Fock": 2899.7, "MP2": 2893.7, "CCSD(T)": 2894.4, "ZBL": 2874.6, "Kr–C": 2802.9, "Molière": 3161.7}, {"distance_Å": 0.45, "r²SCAN": 2096.0, "LDA": 2083.8, "PBE0": 2095.5, "ωB97M-V": 2098.3, "Hartree–Fock": 2112.3, "MP2": 2106.2, "CCSD(T)": 2107.0, "ZBL": 2066.6, "Kr–C": 2011.2, "Molière": 2359.6}, {"distance_Å": 0.5, "r²SCAN": 1571.0, "LDA": 1560.3, "PBE0": 1570.8, "ωB97M-V": 1573.1, "Hartree–Fock": 1586.7, "MP2": 1580.9, "CCSD(T)": 1581.7, "ZBL": 1518.8, "Kr–C": 1473.2, "Molière": 1791.1}, {"distance_Å": 0.6, "r²SCAN": 918.3, "LDA": 909.6, "PBE0": 918.5, "ωB97M-V": 920.4, "Hartree–Fock": 933.1, "MP2": 927.2, "CCSD(T)": 928.1, "ZBL": 864.0, "Kr–C": 831.0, "Molière": 1069.6}, {"distance_Å": 0.7, "r²SCAN": 554.0, "LDA": 547.4, "PBE0": 554.6, "ωB97M-V": 556.0, "Hartree–Fock": 566.9, "MP2": 561.0, "CCSD(T)": 561.9, "ZBL": 517.9, "Kr–C": 493.8, "Molière": 660.0}, {"distance_Å": 0.8, "r²SCAN": 356.8, "LDA": 351.9, "PBE0": 357.7, "ωB97M-V": 358.8, "Hartree–Fock": 368.0, "MP2": 362.6, "CCSD(T)": 363.3, "ZBL": 322.6, "Kr–C": 305.1, "Molière": 416.4}, {"distance_Å": 0.9, "r²SCAN": 242.8, "LDA": 238.9, "PBE0": 243.4, "ωB97M-V": 244.4, "Hartree–Fock": 251.3, "MP2": 246.8, "CCSD(T)": 247.3, "ZBL": 207.2, "Kr–C": 194.1, "Molière": 267.1}, {"distance_Å": 1.0, "r²SCAN": 166.3, "LDA": 162.9, "PBE0": 166.8, "ωB97M-V": 167.7, "Hartree–Fock": 174.2, "MP2": 169.5, "CCSD(T)": 170.0, "ZBL": 136.3, "Kr–C": 126.3, "Molière": 173.5}, {"distance_Å": 1.1, "r²SCAN": 114.2, "LDA": 111.3, "PBE0": 114.5, "ωB97M-V": 115.4, "Hartree–Fock": 121.1, "MP2": 116.8, "CCSD(T)": 117.3, "ZBL": 91.6, "Kr–C": 83.55, "Molière": 113.8}, {"distance_Å": 1.2, "r²SCAN": 77.65, "LDA": 75.15, "PBE0": 77.85, "ωB97M-V": 78.69, "Hartree–Fock": 83.24, "MP2": 79.75, "CCSD(T)": 80.19, "ZBL": 62.7, "Kr–C": 56.02, "Molière": 75.33}, {"distance_Å": 1.3, "r²SCAN": 51.52, "LDA": 49.62, "PBE0": 51.87, "ωB97M-V": 52.66, "Hartree–Fock": 56.56, "MP2": 53.19, "CCSD(T)": 53.68, "ZBL": 43.64, "Kr–C": 37.96, "Molière": 50.19}, {"distance_Å": 1.4, "r²SCAN": 33.89, "LDA": 31.79, "PBE0": 33.93, "ωB97M-V": 34.3, "Hartree–Fock": 38.27, "MP2": 34.74, "CCSD(T)": 35.25, "ZBL": 30.84, "Kr–C": 25.93, "Molière": 33.65}, {"distance_Å": 1.5, "r²SCAN": 21.65, "LDA": 19.91, "PBE0": 21.71, "ωB97M-V": 22.0, "Hartree–Fock": 25.66, "MP2": 22.46, "CCSD(T)": 22.91, "ZBL": 22.11, "Kr–C": 17.83, "Molière": 22.67}, {"distance_Å": 1.6, "r²SCAN": 13.32, "LDA": 11.89, "PBE0": 13.41, "ωB97M-V": 13.67, "Hartree–Fock": 17.03, "MP2": 14.26, "CCSD(T)": 14.61, "ZBL": 16.05, "Kr–C": 12.33, "Molière": 15.34}, {"distance_Å": 1.8, "r²SCAN": 3.281, "LDA": 2.355, "PBE0": 3.51, "ωB97M-V": 3.812, "Hartree–Fock": 6.724, "MP2": 4.305, "CCSD(T)": 4.625, "ZBL": 8.758, "Kr–C": 5.975, "Molière": 7.105}, {"distance_Å": 2.0, "r²SCAN": -1.748, "LDA": -2.416, "PBE0": -1.444, "ωB97M-V": -1.117, "Hartree–Fock": 1.454, "MP2": -0.766, "CCSD(T)": -0.447, "ZBL": 4.97, "Kr–C": 2.936, "Molière": 3.332}, {"distance_Å": 2.2, "r²SCAN": -4.075, "LDA": -4.594, "PBE0": -3.731, "ωB97M-V": -3.428, "Hartree–Fock": -1.133, "MP2": -3.159, "CCSD(T)": -2.864, "ZBL": 2.911, "Kr–C": 1.458, "Molière": 1.578}], "closest_approach": {"about": "The turning point of a head-on collision with that energy in the centre-of-mass frame, by interpolating each method's energies.", "values": [{"energy_eV": 1, "distance_Å": {"r²SCAN": 1.873, "LDA": 1.844, "PBE0": 1.883, "ωB97M-V": 1.896, "Hartree–Fock": 2.025, "MP2": 1.913, "CCSD(T)": 1.927, "ZBL": 2.628, "Kr–C": 2.309, "Molière": 2.323}, "formulas'_errors_in_%_of_r²SCAN's_distance": {"ZBL": 40.3, "Kr–C": 23.2, "Molière": 24.0}, "of_the_methods_but_Hartree–Fock": {"spread_in_%_of_r²SCAN's_distance": 4.4, "against_ZBL": "all stop the atoms closer together"}}, {"energy_eV": 3, "distance_Å": {"r²SCAN": 1.808, "LDA": 1.781, "PBE0": 1.815, "ωB97M-V": 1.825, "Hartree–Fock": 1.927, "MP2": 1.84, "CCSD(T)": 1.85, "ZBL": 2.189, "Kr–C": 1.994, "Molière": 2.028}, "formulas'_errors_in_%_of_r²SCAN's_distance": {"ZBL": 21.0, "Kr–C": 10.3, "Molière": 12.2}, "of_the_methods_but_Hartree–Fock": {"spread_in_%_of_r²SCAN's_distance": 3.8, "against_ZBL": "all stop the atoms closer together"}}, {"energy_eV": 10, "distance_Å": {"r²SCAN": 1.652, "LDA": 1.63, "PBE0": 1.654, "ωB97M-V": 1.659, "Hartree–Fock": 1.721, "MP2": 1.67, "CCSD(T)": 1.676, "ZBL": 1.755, "Kr–C": 1.657, "Molière": 1.711}, "formulas'_errors_in_%_of_r²SCAN's_distance": {"ZBL": 6.2, "Kr–C": 0.3, "Molière": 3.6}, "of_the_methods_but_Hartree–Fock": {"spread_in_%_of_r²SCAN's_distance": 2.8, "against_ZBL": "all stop the atoms closer together"}}, {"energy_eV": 30, "distance_Å": {"r²SCAN": 1.428, "LDA": 1.413, "PBE0": 1.428, "ωB97M-V": 1.431, "Hartree–Fock": 1.461, "MP2": 1.434, "CCSD(T)": 1.438, "ZBL": 1.408, "Kr–C": 1.361, "Molière": 1.429}, "formulas'_errors_in_%_of_r²SCAN's_distance": {"ZBL": -1.4, "Kr–C": -4.7, "Molière": 0.1}, "of_the_methods_but_Hartree–Fock": {"spread_in_%_of_r²SCAN's_distance": 1.8, "against_ZBL": "all stop the atoms farther apart"}}, {"energy_eV": 100, "distance_Å": {"r²SCAN": 1.135, "LDA": 1.128, "PBE0": 1.136, "ωB97M-V": 1.138, "Hartree–Fock": 1.151, "MP2": 1.141, "CCSD(T)": 1.142, "ZBL": 1.077, "Kr–C": 1.056, "Molière": 1.131}, "formulas'_errors_in_%_of_r²SCAN's_distance": {"ZBL": -5.1, "Kr–C": -6.9, "Molière": -0.3}, "of_the_methods_but_Hartree–Fock": {"spread_in_%_of_r²SCAN's_distance": 1.3, "against_ZBL": "all stop the atoms farther apart"}}, {"energy_eV": 300, "distance_Å": {"r²SCAN": 0.844, "LDA": 0.84, "PBE0": 0.845, "ωB97M-V": 0.846, "Hartree–Fock": 0.853, "MP2": 0.848, "CCSD(T)": 0.849, "ZBL": 0.816, "Kr–C": 0.804, "Molière": 0.874}, "formulas'_errors_in_%_of_r²SCAN's_distance": {"ZBL": -3.3, "Kr–C": -4.8, "Molière": 3.5}, "of_the_methods_but_Hartree–Fock": {"spread_in_%_of_r²SCAN's_distance": 1.0, "against_ZBL": "all stop the atoms farther apart"}}, {"energy_eV": 1000, "distance_Å": {"r²SCAN": 0.584, "LDA": 0.582, "PBE0": 0.584, "ωB97M-V": 0.584, "Hartree–Fock": 0.587, "MP2": 0.585, "CCSD(T)": 0.586, "ZBL": 0.573, "Kr–C": 0.567, "Molière": 0.614}, "formulas'_errors_in_%_of_r²SCAN's_distance": {"ZBL": -1.8, "Kr–C": -2.9, "Molière": 5.1}, "of_the_methods_but_Hartree–Fock": {"spread_in_%_of_r²SCAN's_distance": 0.6, "against_ZBL": "all stop the atoms farther apart"}}, {"energy_eV": 3000, "distance_Å": {"r²SCAN": 0.3942, "LDA": 0.3935, "PBE0": 0.3941, "ωB97M-V": 0.3943, "Hartree–Fock": 0.3949, "ZBL": 0.3938, "Kr–C": 0.3902, "Molière": 0.4087}, "formulas'_errors_in_%_of_r²SCAN's_distance": {"ZBL": -0.1, "Kr–C": -1.0, "Molière": 3.7}, "of_the_methods_but_Hartree–Fock": {"spread_in_%_of_r²SCAN's_distance": 0.2, "against_ZBL": "they disagree on the sign"}}]}, "momentum_transfer_cross_section": {"about": "The classical scattering integral of 1 − cos θ over the impact area, at that energy in the centre-of-mass frame, by our own quadrature. A calculated curve counts only where it's positive, so the pair's attraction is left out. The nuclear stopping is the energy that the moving atom loses to one at rest, integrated over the impact area, and so is that area times half its loss in a head-on collision. It's for the elements' mean masses, and leaves out electronic stopping.", "values": [{"energy_eV": 100, "area_Å²": {"r²SCAN": 4.76, "LDA": 4.7, "PBE0": 4.77, "ωB97M-V": 4.79, "Hartree–Fock": 4.91, "MP2": 4.81, "CCSD(T)": 4.82, "ZBL": 4.29, "Kr–C": 4.11, "Molière": 4.65}, "formulas'_errors_in_%_of_r²SCAN's_area": {"ZBL": -9.9, "Kr–C": -13.8, "Molière": -2.5}, "nuclear_stopping": {"S on Ba": {"energy_in_the_laboratory_eV": 123, "eV_Å²": {"r²SCAN": 180.0, "ZBL": 163.0}}, "Ba on S": {"energy_in_the_laboratory_eV": 528, "eV_Å²": {"r²SCAN": 773.0, "ZBL": 696.0}}}}, {"energy_eV": 300, "area_Å²": {"r²SCAN": 2.82, "LDA": 2.79, "PBE0": 2.82, "ωB97M-V": 2.83, "Hartree–Fock": 2.88, "MP2": 2.84, "CCSD(T)": 2.85, "ZBL": 2.54, "Kr–C": 2.46, "Molière": 2.88}, "formulas'_errors_in_%_of_r²SCAN's_area": {"ZBL": -10.0, "Kr–C": -12.8, "Molière": 2.1}, "nuclear_stopping": {"S on Ba": {"energy_in_the_laboratory_eV": 370, "eV_Å²": {"r²SCAN": 320.0, "ZBL": 288.0}}, "Ba on S": {"energy_in_the_laboratory_eV": 1585, "eV_Å²": {"r²SCAN": 1370.0, "ZBL": 1230.0}}}}, {"energy_eV": 1000, "area_Å²": {"r²SCAN": 1.37, "LDA": 1.36, "PBE0": 1.37, "ωB97M-V": 1.37, "Hartree–Fock": 1.39, "MP2": 1.38, "CCSD(T)": 1.38, "ZBL": 1.3, "Kr–C": 1.27, "Molière": 1.51}, "formulas'_errors_in_%_of_r²SCAN's_area": {"ZBL": -4.8, "Kr–C": -7.1, "Molière": 10.1}, "nuclear_stopping": {"S on Ba": {"energy_in_the_laboratory_eV": 1233, "eV_Å²": {"r²SCAN": 519.0, "ZBL": 494.0}}, "Ba on S": {"energy_in_the_laboratory_eV": 5283, "eV_Å²": {"r²SCAN": 2220.0, "ZBL": 2110.0}}}}, {"energy_eV": 3000, "area_Å²": {"r²SCAN": 0.657, "LDA": 0.654, "PBE0": 0.657, "ωB97M-V": 0.658, "Hartree–Fock": 0.661, "ZBL": 0.646, "Kr–C": 0.633, "Molière": 0.723}, "formulas'_errors_in_%_of_r²SCAN's_area": {"ZBL": -1.8, "Kr–C": -3.6, "Molière": 9.9}, "nuclear_stopping": {"S on Ba": {"energy_in_the_laboratory_eV": 3700, "eV_Å²": {"r²SCAN": 746.0, "ZBL": 733.0}}, "Ba on S": {"energy_in_the_laboratory_eV": 15850, "eV_Å²": {"r²SCAN": 3200.0, "ZBL": 3140.0}}}}]}, "electronic_states": {"about": "In r²SCAN. The screening is the energy as a share of the bare nuclei's repulsion. The spin is the excess of electrons with one spin over those with the other, or 2S. Where S² is well over S(S + 1), the determinant mixes several spin states, and its spin needn't be the true ground state's. Other methods' spins are given where their lowest configuration's differs. A dipole is positive if the second atom's end is. The next configuration's energy is over the lowest's, and is given only where one that was run lies within 1 eV. It has to differ in its numbers of σ, π, δ or φ electrons, or of doubly filled orbitals.", "values": [{"distance_Å": 0.25, "screening": 0.179, "electrons": "27 σ, 30 π, 12 δ, 3 φ", "spin": 4, "S²": 6.0, "highest_filled_level_eV": -3.86, "dipole_D": 0.35, "starts_tried": 25}, {"distance_Å": 0.3, "screening": 0.142, "electrons": "28 σ, 31 π, 12 δ, 1 φ", "spin": 2, "S²": 2.65, "highest_filled_level_eV": -3.35, "dipole_D": -2.07, "next_configuration_eV": 0.32, "starts_tried": 17}, {"distance_Å": 0.35, "screening": 0.112, "electrons": "28 σ, 32 π, 12 δ", "spin": 0, "S²": 0.0, "highest_filled_level_eV": -3.71, "dipole_D": -5.07, "next_configuration_eV": 1.0, "starts_tried": 13}, {"distance_Å": 0.4, "screening": 0.0894, "electrons": "28 σ, 32 π, 12 δ", "spin": 0, "S²": 0.0, "highest_filled_level_eV": -3.86, "dipole_D": -5.08, "starts_tried": 8}, {"distance_Å": 0.45, "screening": 0.0731, "electrons": "28 σ, 32 π, 12 δ", "spin": 0, "S²": 0.0, "highest_filled_level_eV": -3.82, "dipole_D": -5.01, "spin_in_other_methods": {"Hartree–Fock": 2}, "next_configuration_eV": 0.18, "starts_tried": 14}, {"distance_Å": 0.5, "screening": 0.0609, "electrons": "30 σ, 30 π, 12 δ", "spin": 2, "S²": 2.01, "highest_filled_level_eV": -4.09, "dipole_D": -2.69, "next_configuration_eV": 0.95, "starts_tried": 11}, {"distance_Å": 0.6, "screening": 0.0427, "electrons": "30 σ, 30 π, 12 δ", "spin": 2, "S²": 2.01, "highest_filled_level_eV": -3.94, "dipole_D": 0.34, "starts_tried": 16}, {"distance_Å": 0.7, "screening": 0.0301, "electrons": "30 σ, 30 π, 12 δ", "spin": 2, "S²": 2.01, "highest_filled_level_eV": -4.09, "dipole_D": 2.51, "starts_tried": 21}, {"distance_Å": 0.8, "screening": 0.0221, "electrons": "30 σ, 30 π, 12 δ", "spin": 2, "S²": 2.01, "highest_filled_level_eV": -3.6, "dipole_D": 3.73, "starts_tried": 23}, {"distance_Å": 0.9, "screening": 0.0169, "electrons": "30 σ, 32 π, 10 δ", "spin": 2, "S²": 2.01, "highest_filled_level_eV": -4.15, "dipole_D": 2.37, "next_configuration_eV": 0.09, "starts_tried": 22}, {"distance_Å": 1.0, "screening": 0.0129, "electrons": "30 σ, 32 π, 10 δ", "spin": 2, "S²": 2.0, "highest_filled_level_eV": -3.24, "dipole_D": 1.9, "next_configuration_eV": 0.68, "starts_tried": 18}, {"distance_Å": 1.1, "screening": 0.00974, "electrons": "30 σ, 32 π, 10 δ", "spin": 2, "S²": 2.0, "highest_filled_level_eV": -2.22, "dipole_D": 1.73, "next_configuration_eV": 0.58, "starts_tried": 17}, {"distance_Å": 1.2, "screening": 0.00722, "electrons": "30 σ, 32 π, 10 δ", "spin": 2, "S²": 2.01, "highest_filled_level_eV": -1.68, "dipole_D": 1.79, "next_configuration_eV": 0.0, "starts_tried": 18}, {"distance_Å": 1.3, "screening": 0.00519, "electrons": "31 σ, 32 π, 9 δ", "spin": 2, "S²": 2.0, "highest_filled_level_eV": -2.54, "dipole_D": 1.67, "spin_in_other_methods": {"ωB97M-V": 0, "MP2": 0, "CCSD(T)": 0}, "next_configuration_eV": 0.67, "starts_tried": 17}, {"distance_Å": 1.4, "screening": 0.00368, "electrons": "32 σ, 32 π, 8 δ", "spin": 0, "S²": 0.0, "highest_filled_level_eV": -2.64, "dipole_D": 1.85, "next_configuration_eV": 0.02, "starts_tried": 14}, {"distance_Å": 1.5, "screening": 0.00252, "electrons": "32 σ, 32 π, 8 δ", "spin": 0, "S²": 0.0, "highest_filled_level_eV": -2.57, "dipole_D": 1.84, "next_configuration_eV": 0.46, "starts_tried": 12}, {"distance_Å": 1.6, "screening": 0.00165, "electrons": "32 σ, 32 π, 8 δ", "spin": 0, "S²": 0.15, "highest_filled_level_eV": -2.58, "dipole_D": 1.4, "next_configuration_eV": 0.48, "starts_tried": 12}, {"distance_Å": 1.8, "screening": 0.000458, "electrons": "32 σ, 32 π, 8 δ", "spin": 0, "S²": 0.0, "highest_filled_level_eV": -2.86, "dipole_D": 2.97, "starts_tried": 12}, {"distance_Å": 2.0, "screening": -0.000271, "electrons": "32 σ, 32 π, 8 δ", "spin": 0, "S²": 0.0, "highest_filled_level_eV": -3.45, "dipole_D": 5.44, "starts_tried": 12}, {"distance_Å": 2.2, "screening": -0.000695, "electrons": "32 σ, 32 π, 8 δ", "spin": 0, "S²": 0.0, "highest_filled_level_eV": -3.79, "dipole_D": 7.71, "starts_tried": 14}]}, "convergence_with_the_basis": [{"distance_Å": 0.4, "r²SCAN_eV": {"double_zeta": 2914.9, "triple_zeta": 2883.6, "quadruple_zeta": 2873.6}, "triple_over_quadruple_in_%": 0.3}, {"distance_Å": 0.9, "r²SCAN_eV": {"double_zeta": 247.9, "triple_zeta": 242.8, "quadruple_zeta": 242.1}, "triple_over_quadruple_in_%": 0.3}, {"distance_Å": 1.4, "r²SCAN_eV": {"double_zeta": 34.44, "triple_zeta": 33.89, "quadruple_zeta": 33.79}, "triple_over_quadruple_in_%": 0.3}, {"distance_Å": 1.8, "r²SCAN_eV": {"double_zeta": 3.531, "triple_zeta": 3.281, "quadruple_zeta": 3.245}, "triple_over_quadruple_in_%": 1.1}], "against_VASP": {"about": "How close VASP's PAW files can come. These are other runs than those above: r²SCAN without spin and with Fermi smearing of 0.3 eV, for the pair and its atoms, so that both codes treat spin and occupations alike. The values are free energies. VASP had its PBE-made files, a cubic box of 11 Å and the stated cutoff. Its error is against PySCF with all electrons, and includes those of its frozen cores, its overlapping spheres, its cutoff and its box, and that of PySCF's basis. The box's reached 3.5% in tests with Cs, at 3 eV. VASP's error is given as a percentage only where the all-electron repulsion is over 3 eV. A null is a run that didn't converge or finish, as VASP's may not where its spheres overlap far.", "values": [{"distance_Å": 0.9, "all_electrons_eV": 242.4, "VASP_eV": {"S and Ba_sv at 400 eV": 241.6, "S_h and Ba_sv_GW at 900 eV": 235.4}, "error_in_%": {"S and Ba_sv at 400 eV": -0.3, "S_h and Ba_sv_GW at 900 eV": -2.9}}, {"distance_Å": 1.0, "all_electrons_eV": 166.2, "VASP_eV": {"S and Ba_sv at 400 eV": 173.5, "S_h and Ba_sv_GW at 900 eV": 168.2}, "error_in_%": {"S and Ba_sv at 400 eV": 4.4, "S_h and Ba_sv_GW at 900 eV": 1.2}}, {"distance_Å": 1.1, "all_electrons_eV": 114.0, "VASP_eV": {"S and Ba_sv at 400 eV": 122.1, "S_h and Ba_sv_GW at 900 eV": 116.3}, "error_in_%": {"S and Ba_sv at 400 eV": 7.1, "S_h and Ba_sv_GW at 900 eV": 2.0}}, {"distance_Å": 1.2, "all_electrons_eV": 77.13, "VASP_eV": {"S and Ba_sv at 400 eV": 84.38, "S_h and Ba_sv_GW at 900 eV": 78.22}, "error_in_%": {"S and Ba_sv at 400 eV": 9.4, "S_h and Ba_sv_GW at 900 eV": 1.4}}, {"distance_Å": 1.3, "all_electrons_eV": 51.28, "VASP_eV": {"S and Ba_sv at 400 eV": 57.36, "S_h and Ba_sv_GW at 900 eV": 51.62}, "error_in_%": {"S and Ba_sv at 400 eV": 11.9, "S_h and Ba_sv_GW at 900 eV": 0.7}}, {"distance_Å": 1.4, "all_electrons_eV": 33.41, "VASP_eV": {"S and Ba_sv at 400 eV": 38.29, "S_h and Ba_sv_GW at 900 eV": 33.49}, "error_in_%": {"S and Ba_sv at 400 eV": 14.6, "S_h and Ba_sv_GW at 900 eV": 0.2}}, {"distance_Å": 1.5, "all_electrons_eV": 21.26, "VASP_eV": {"S and Ba_sv at 400 eV": 25.05, "S_h and Ba_sv_GW at 900 eV": 21.28}, "error_in_%": {"S and Ba_sv at 400 eV": 17.8, "S_h and Ba_sv_GW at 900 eV": 0.1}}, {"distance_Å": 1.6, "all_electrons_eV": 12.95, "VASP_eV": {"S and Ba_sv at 400 eV": 15.84, "S_h and Ba_sv_GW at 900 eV": 12.96}, "error_in_%": {"S and Ba_sv at 400 eV": 22.3, "S_h and Ba_sv_GW at 900 eV": 0.0}}, {"distance_Å": 1.8, "all_electrons_eV": 3.008, "VASP_eV": {"S and Ba_sv at 400 eV": 4.664, "S_h and Ba_sv_GW at 900 eV": 3.034}, "error_in_%": {"S and Ba_sv at 400 eV": 55.1, "S_h and Ba_sv_GW at 900 eV": 0.9}}, {"distance_Å": 2.0, "all_electrons_eV": -1.977, "VASP_eV": {"S and Ba_sv at 400 eV": -1.063, "S_h and Ba_sv_GW at 900 eV": -1.922}}, {"distance_Å": 2.2, "all_electrons_eV": -4.297, "VASP_eV": {"S and Ba_sv at 400 eV": -3.78, "S_h and Ba_sv_GW at 900 eV": -4.223}}]}, "run_times": ["a free atom's levels in PySCF, in r²SCAN and then Hartree–Fock, to choose its frozen core, 2 runs (1 atoms): 3 to 6 s each on 16 vCPUs (AMD EPYC).", "all-electron runs of a free atom in PySCF: a search of its configurations in r²SCAN, and then LDA, PBE0, ωB97M-V, Hartree–Fock, MP2 and CCSD(T), 2 runs (1 atoms): 8 to 74 s each on 16 vCPUs (Intel Xeon).", "all-electron runs of the pair at each distance in PySCF: a search of its configurations in r²SCAN, and then LDA, PBE0, ωB97M-V, Hartree–Fock, MP2 and CCSD(T) (2 atoms): 2,564 s on 32 vCPUs (AMD EPYC).", "a search of the pair's configurations, in all-electron Hartree–Fock in PySCF (2 atoms): 1,608 s on 16 vCPUs (AMD EPYC).", "all-electron r²SCAN single points without spin in PySCF, of the pair and its atoms (2 atoms): 87 s on 16 vCPUs (AMD EPYC)."]}